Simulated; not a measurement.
{"material": "I4/mmm In(001) on I-43d Bi₄Ge₃O₁₂(100)", "family": "metals on semiconductors and insulators", "design": {"substrate": "Bi4Ge3O12", "film": "In", "fit": 1}, "method": "One abrupt interface between two stoichiometric slabs in vacuum, at 0 K, with the film strained to the substrate. Indices are on the axes of each space group's standard setting. Each crystal was relaxed beforehand in r²SCAN+rVV10 in VASP. The learned potential PET-MAD ranked its faces and endings, and with D3 chose the arrangement, and but for magnetic metals and some other magnets set the film's thinning and inner displacements and each slab's far face, which DFT holds as they are. r²SCAN+rVV10 in our DFT code (PAW, 480 eV, dipole correction) relaxed up to 6 Å on each side of the interface, and the same atoms of each slab alone, for up to three pairs of endings. The values are those of the pair with the highest work of separation less the cost of its two cuts, which is the potential's less what the bare slabs gain in DFT. Band edges are those of the unstrained bulk crystals in HSE06, plus any spin–orbit shift from r²SCAN in VASP, lined up by the atoms' potentials in each slab's middle, and followed to the interface along any field there.", "check_against_measurements": {"summary": "The barriers were compared with published measurements on 249 pairs, whatever face was measured and with a pair's two barriers related by its measured gap, and were 0.45 eV off for electrons and 0.53 for holes (root mean square), with the largest misses on wide gaps. Their differences between two substrates under one metal beat predicting none, though for electrons only narrowly without the gaps of over 5 eV, but those between two metals on one substrate didn't: they were 0.44 eV off against 0.38, though 70% of those measured at 0.2 eV or more had the right sign. The works were compared with those of 62 pairs, mostly from liquid drops on ceramics or glass and then raised by 28% (the median by which the solid metals' calculated surface energies exceed their liquids' measured surface tensions), and were 0.76 J/m² too high on average, most of all on nitrides, SiC and diamond, and their differences were worse than predicting none (1.04 against 0.54 J/m²). The dipole is unchecked. Where two metals' barriers were calculated to differ by 0.65 eV or more, the measured difference was typically a third of that, so a ranking of metals is the calculation's, and may not hold in real contacts. The 25 electron barriers that were calculated at 0.6 eV or less, with 1.5 eV or more for holes, were 0.5 eV too low on average. About a fifth of the library was added after this comparison: most of its magnets, ordered alloys and semimetals, every crystal of over 24 atoms, and those with Pr, Nd or a noble gas. Eleven electron barriers with those metals, seven of them Cr's, were then 0.77 eV off, or 0.43 without Cr on BN, which was 2.2 eV too low. Three more were stopped unfinished.", "properties": {"electron barrier": {"bar": "missed, with an error in a change of substrate of 0.63 eV, against a bar of 0.40 and 1.31 for predicting no change", "least_change_taken_as_resolved": "0.65 eV"}, "hole barrier": {"bar": "missed, with an error in a change of substrate of 0.80 eV, against a bar of 0.40 and 1.71 for predicting no change", "least_change_taken_as_resolved": "0.8 eV"}}, "failed": {"a barrier's change between two metals on one substrate": "an error of 0.44 eV, against a bar of 0.40 and 0.38 for predicting no change", "work of separation": "an error in a change of 1.04 J/m², against a bar of 0.45 and 0.54 for predicting no change"}}, "warnings": ["Only those faces of Bi₄Ge₃O₁₂ that have small cells were tried, so it may have one of lower energy.", "Nothing tests how far the two crystals would react in time, or whether this interface could be grown. Other faces, endings or oxygen contents can give very different values."], "caution": "Some of these results are doubtful; see the notes after them.", "substrate": {"formula": "Bi4Ge3O12", "space_group": "I-43d", "face": "(100)", "cells_in_the_ending": 1, "outer_planes_before_relaxing": "O, Ge at 1.3 Å, O₂ at 1.7 Å, Bi₂O₂ at 2.1 Å (the cut goes through a plane of GeO₄, and leaves it partly filled, with O)", "on_the_relaxed_bare_face": "each element's outermost atom lies at a depth of 0.0 Å for O, 1.6 Å for Ge and 2.8 Å for Bi", "r2scan_rvv10_gap_without_spin_orbit_coupling_eV": 4.15, "spin_orbit_coupling_included": true, "bare_ionisation_energy_eV": 8.33}, "film": {"formula": "In", "space_group": "I4/mmm", "face": "(001)", "cells_in_the_ending": 1, "outer_planes_before_relaxing": "In, In at 2.4 Å", "note": "The lattice lengths are the unstrained crystal's, and the bare levels the strained film's.", "bare_work_function_eV": 4.17}, "fit": "10 cells of In(001) on 1 of Bi₄Ge₃O₁₂(100), with [3-10] along [001], in 109.6 Å² and 183 atoms; the film is strained by +0.1% and +0.1% in the plane and +0.0% along its normal", "values": {"hole_barrier_eV": 3.07, "work_of_separation_J_per_m2": 1.02, "shortest_distance_across_A": 2.15, "interface_dipole_eV": -1.09}, "standard_errors": {}, "definitions": {"hole_barrier_eV": "The Fermi level less the substrate's valence edge.", "work_of_separation_J_per_m2": "The energy to part the interface into two relaxed slabs, with the film still strained.", "shortest_distance_across_A": "The shortest distance between an atom of the substrate and one of the film.", "interface_dipole_eV": "How far joining raises the film's levels against the substrate's, from where a common vacuum level puts them."}, "search": ["the learned potential PET-MAD, with D3's dispersion, relaxed 32 placings, and has a work of separation of 1.01 J/m² for this one", "Bi₄Ge₃O₁₂ ends, before relaxing and in one cell of its face, in O, Ge at 1.3 Å, O₂ at 1.7 Å, Bi₂O₂ at 2.1 Å (the cut goes through a plane of GeO₄, and leaves it partly filled, with O)"], "bonding": "shortest distance across 2.15 Å (In–O, the film's atom first); contacts within 1.17 times their covalent radii and 0.7 Å of both atoms' shortest: In–O 7.3 per nm² at 2.15–2.35 Å, In–Ge 0.9 per nm² at 2.78 Å, In–Bi 0.9 per nm² at 3.05 Å", "structure": {"cell_A": [[10.468, 0.0, 0.0], [0.0, 10.468, 0.0], [0.0, 0.0, 44.8]], "symbols": "O Ge O O O O Bi Bi Ge O O O Bi Bi O O O O Ge Ge O O O O Bi Bi Ge O O O O Bi Bi O O O O Ge Ge O O O O Bi Bi Ge O O O O Bi Bi O O O O Ge Ge O O O O Bi Bi Ge O O O O Bi Bi O O O O Ge Ge O O O O Bi Bi Ge O O O O Bi Bi O O O O Ge Ge O O O O Bi Bi Ge O O O O Bi Bi O O O O Ge Ge O O O O Bi Bi Ge O O O Bi Bi O O O O Ge O In In In In In In In In In In In In In In In In In In In In In In In In In In In In In In In In In In In In In In In In In In In In In In In In In In", "substrate_atoms": 133, "positions_from_the_learned_potential_A": [[9.67, 2.54, 6.78], [9.35, 2.39, 8.37], [1.53, 1.19, 9.36], [3.26, 8.94, 8.92], [7.12, 9.29, 9.84], [8.3, 1.27, 9.16], [9.12, 9.41, 9.4], [6.04, 0.76, 9.42], [2.52, 10.26, 9.8], [10.04, 3.36, 9.67], [5.94, 2.96, 9.75], [9.26, 7.38, 10.05], [1.59, 3.17, 10.34], [3.13, 7.12, 10.41], [4.11, 5.18, 10.13], [1.28, 5.75, 10.4], [1.41, 9.27, 10.76], [3.94, 0.55, 10.62], [10.34, 6.53, 11.1], [5.18, 4.01, 10.88], [9.27, 10.02, 11.45], [6.51, 0.93, 11.53], [9.12, 5.56, 11.94], [6.5, 4.78, 11.8], [7.01, 6.95, 11.91], [8.54, 3.48, 11.9], [7.82, 0.04, 12.31], [0.58, 7.41, 12.47], [4.26, 3.14, 12.16], [0.4, 3.26, 12.25], [4.77, 7.24, 12.25], [4.32, 0.97, 12.7], [0.82, 9.57, 12.79], [2.17, 1.36, 12.78], [2.98, 9.21, 13.03], [7.2, 9.11, 13.19], [8.5, 1.34, 13.28], [3.91, 7.88, 13.65], [1.31, 2.62, 13.64], [7.11, 6.54, 14.04], [8.59, 3.93, 14.04], [2.21, 3.93, 14.38], [3.02, 6.54, 14.38], [4.36, 4.36, 14.51], [0.88, 6.11, 14.51], [7.85, 5.23, 14.95], [4.83, 8.59, 14.94], [0.4, 1.87, 14.94], [0.74, 8.25, 14.95], [4.49, 2.21, 14.95], [6.97, 8.73, 15.38], [8.73, 1.74, 15.38], [9.16, 10.07, 15.51], [6.54, 0.4, 15.51], [6.54, 4.49, 15.85], [9.16, 5.98, 15.85], [5.23, 1.31, 16.25], [0.0, 9.16, 16.25], [3.93, 4.49, 16.66], [1.31, 5.98, 16.66], [3.93, 0.4, 17.0], [1.31, 10.07, 17.0], [1.74, 1.74, 17.13], [3.49, 8.73, 17.13], [2.62, 5.23, 17.56], [5.98, 2.21, 17.56], [9.73, 8.25, 17.56], [5.64, 8.59, 17.56], [10.07, 1.87, 17.56], [9.59, 6.11, 17.99], [6.11, 4.36, 17.99], [7.45, 6.54, 18.13], [8.25, 3.93, 18.13], [1.87, 3.93, 18.47], [3.36, 6.54, 18.47], [9.16, 2.62, 18.87], [6.54, 7.85, 18.87], [1.87, 1.31, 19.27], [3.36, 9.16, 19.27], [7.45, 9.16, 19.61], [8.25, 1.31, 19.61], [9.59, 9.59, 19.75], [6.11, 0.88, 19.75], [2.62, 10.47, 20.18], [10.07, 3.36, 20.18], [5.64, 7.11, 20.18], [5.98, 3.02, 20.18], [9.73, 7.45, 20.18], [1.74, 3.49, 20.61], [3.49, 6.97, 20.61], [3.93, 4.83, 20.75], [1.31, 5.64, 20.75], [1.33, 9.72, 21.11], [3.92, 0.73, 21.1], [0.0, 6.54, 21.46], [5.23, 3.92, 21.5], [9.16, 9.72, 21.9], [6.47, 0.71, 21.91], [9.2, 5.69, 22.32], [6.58, 4.82, 22.18], [6.93, 6.97, 22.42], [8.71, 3.57, 22.35], [7.83, 0.0, 22.75], [0.76, 7.43, 22.8], [4.51, 3.01, 22.8], [0.44, 3.57, 22.93], [4.8, 7.07, 22.85], [4.37, 0.93, 23.17], [0.92, 9.67, 23.24], [2.14, 1.33, 23.32], [3.05, 9.19, 23.43], [7.07, 9.17, 23.65], [8.58, 1.36, 23.58], [3.89, 7.82, 24.15], [1.27, 2.62, 24.13], [7.3, 6.63, 24.58], [8.33, 3.88, 24.5], [2.21, 3.62, 25.24], [2.86, 6.64, 24.93], [4.51, 4.07, 25.78], [0.78, 6.23, 24.71], [7.91, 5.27, 25.5], [4.83, 8.39, 25.52], [0.29, 1.89, 25.4], [0.54, 8.21, 25.4], [7.03, 8.94, 25.79], [8.5, 1.73, 25.69], [9.1, 10.09, 25.73], [6.48, 0.58, 25.69], [6.71, 4.75, 26.68], [9.39, 5.76, 26.33], [10.45, 9.34, 26.69], [9.35, 8.49, 27.85], [0.11, 4.03, 38.02], [9.53, 1.94, 35.66], [0.11, 4.03, 33.31], [10.03, 2.33, 29.36], [1.59, 2.57, 27.14], [1.15, 0.89, 38.02], [0.11, 9.26, 35.66], [1.15, 0.89, 33.31], [0.71, 9.25, 30.86], [2.27, 10.22, 27.96], [2.2, 8.22, 38.02], [1.15, 6.12, 35.66], [2.2, 8.22, 33.31], [1.3, 6.33, 30.11], [3.76, 7.77, 27.39], [7.44, 2.99, 38.02], [6.39, 0.89, 35.66], [7.43, 2.99, 33.31], [6.38, 1.02, 31.3], [7.06, 2.8, 28.89], [8.48, 10.31, 38.02], [7.43, 8.22, 35.66], [8.48, 10.32, 33.31], [7.5, 7.83, 31.05], [8.72, 10.03, 29.4], [9.53, 7.17, 38.02], [8.48, 5.08, 35.66], [9.53, 7.17, 33.31], [8.66, 4.74, 30.91], [9.35, 6.41, 28.38], [4.29, 1.94, 38.02], [3.25, 10.31, 35.66], [4.29, 1.94, 33.31], [3.21, 0.6, 30.68], [5.04, 1.41, 27.1], [5.34, 9.27, 38.02], [4.29, 7.17, 35.66], [5.34, 9.27, 33.31], [4.15, 7.51, 30.94], [5.62, 9.66, 29.07], [6.39, 6.13, 38.02], [5.34, 4.03, 35.66], [6.39, 6.13, 33.31], [5.19, 4.26, 30.91], [6.29, 6.11, 28.5], [3.25, 5.08, 38.02], [2.2, 2.98, 35.66], [3.25, 5.08, 33.31], [1.98, 3.38, 30.87], [3.37, 4.92, 28.41]], "relaxed_positions_A": [[9.67, 2.54, 6.78], [9.35, 2.39, 8.37], [1.53, 1.19, 9.36], [3.26, 8.94, 8.92], [7.12, 9.29, 9.84], [8.3, 1.27, 9.16], [9.12, 9.41, 9.4], [6.04, 0.76, 9.42], [2.52, 10.26, 9.8], [10.04, 3.36, 9.67], [5.94, 2.96, 9.75], [9.26, 7.38, 10.05], [1.59, 3.17, 10.34], [3.13, 7.12, 10.41], [4.11, 5.18, 10.13], [1.28, 5.75, 10.4], [1.41, 9.27, 10.76], [3.94, 0.55, 10.62], [10.34, 6.53, 11.1], [5.18, 4.01, 10.88], [9.27, 10.02, 11.45], [6.51, 0.93, 11.53], [9.12, 5.56, 11.94], [6.5, 4.78, 11.8], [7.01, 6.95, 11.91], [8.54, 3.48, 11.9], [7.82, 0.04, 12.31], [0.58, 7.41, 12.47], [4.26, 3.14, 12.16], [0.4, 3.26, 12.25], [4.77, 7.24, 12.25], [4.32, 0.97, 12.7], [0.82, 9.57, 12.79], [2.17, 1.36, 12.78], [2.98, 9.21, 13.03], [7.2, 9.11, 13.19], [8.5, 1.34, 13.28], [3.91, 7.88, 13.65], [1.31, 2.62, 13.64], [7.11, 6.54, 14.04], [8.59, 3.93, 14.04], [2.21, 3.93, 14.38], [3.02, 6.54, 14.38], [4.36, 4.36, 14.51], [0.88, 6.11, 14.51], [7.85, 5.23, 14.95], [4.83, 8.59, 14.94], [0.4, 1.87, 14.94], [0.74, 8.25, 14.95], [4.49, 2.21, 14.95], [6.97, 8.73, 15.38], [8.73, 1.74, 15.38], [9.16, 10.07, 15.51], [6.54, 0.4, 15.51], [6.54, 4.49, 15.85], [9.16, 5.98, 15.85], [5.23, 1.31, 16.25], [0.0, 9.16, 16.25], [3.93, 4.49, 16.66], [1.31, 5.98, 16.66], [3.93, 0.4, 17.0], [1.31, 10.07, 17.0], [1.74, 1.74, 17.13], [3.49, 8.73, 17.13], [2.62, 5.23, 17.56], [5.98, 2.21, 17.56], [9.73, 8.25, 17.56], [5.64, 8.59, 17.56], [10.07, 1.87, 17.56], [9.59, 6.11, 17.99], [6.11, 4.36, 17.99], [7.45, 6.54, 18.13], [8.25, 3.93, 18.13], [1.87, 3.93, 18.47], [3.36, 6.54, 18.47], [9.16, 2.62, 18.87], [6.54, 7.85, 18.87], [1.87, 1.31, 19.27], [3.36, 9.16, 19.27], [7.45, 9.16, 19.61], [8.25, 1.31, 19.61], [9.59, 9.59, 19.75], [6.11, 0.88, 19.75], [2.62, 10.47, 20.18], [10.07, 3.36, 20.18], [5.64, 7.11, 20.18], [5.98, 3.02, 20.18], [9.73, 7.45, 20.18], [1.74, 3.49, 20.61], [3.49, 6.97, 20.61], [3.93, 4.83, 20.75], [1.31, 5.64, 20.75], [1.32, 9.73, 21.1], [3.92, 0.72, 21.1], [-0.0, 6.53, 21.46], [5.22, 3.92, 21.51], [9.15, 9.7, 21.87], [6.49, 0.7, 21.88], [9.21, 5.67, 22.31], [6.58, 4.81, 22.18], [6.94, 6.95, 22.44], [8.72, 3.53, 22.36], [7.83, -0.02, 22.74], [0.77, 7.43, 22.78], [4.46, 2.99, 22.77], [0.45, 3.49, 22.87], [4.81, 7.11, 22.82], [4.36, 0.92, 23.19], [0.92, 9.65, 23.25], [2.17, 1.31, 23.36], [3.04, 9.16, 23.4], [7.08, 9.14, 23.64], [8.58, 1.34, 23.56], [3.89, 7.81, 24.14], [1.28, 2.61, 24.14], [7.19, 6.55, 24.57], [8.39, 3.86, 24.48], [2.19, 3.69, 25.21], [2.89, 6.58, 24.88], [4.51, 4.02, 25.83], [0.81, 6.21, 24.7], [7.91, 5.23, 25.47], [4.8, 8.45, 25.51], [0.28, 1.88, 25.39], [0.6, 8.2, 25.37], [7.02, 8.92, 25.8], [8.52, 1.69, 25.69], [9.13, 10.05, 25.67], [6.49, 0.55, 25.64], [6.76, 4.59, 26.65], [9.37, 5.81, 26.26], [10.48, 9.33, 26.66], [9.38, 8.45, 27.8], [0.14, 4.03, 37.94], [9.56, 1.93, 35.59], [0.14, 4.03, 33.23], [9.88, 2.37, 29.39], [1.39, 2.86, 27.21], [1.18, 0.89, 37.94], [0.14, 9.26, 35.59], [1.18, 0.89, 33.23], [0.63, 9.36, 30.87], [2.21, 10.5, 27.89], [2.23, 8.22, 37.94], [1.18, 6.12, 35.59], [2.23, 8.22, 33.23], [1.24, 6.34, 30.42], [3.67, 7.92, 27.42], [7.47, 2.98, 37.94], [6.42, 0.89, 35.59], [7.46, 2.99, 33.23], [6.43, 1.21, 31.08], [7.07, 3.24, 28.55], [8.51, 10.31, 37.94], [7.46, 8.21, 35.59], [8.51, 10.31, 33.23], [7.53, 7.98, 31.1], [8.71, 10.06, 29.25], [9.56, 7.17, 37.94], [8.51, 5.07, 35.59], [9.56, 7.17, 33.23], [8.64, 4.85, 30.91], [9.45, 6.37, 28.34], [4.32, 1.94, 37.94], [3.28, 10.31, 35.59], [4.32, 1.94, 33.23], [3.3, 0.55, 30.66], [5.1, 1.36, 27.13], [5.37, 9.27, 37.94], [4.32, 7.17, 35.59], [5.37, 9.27, 33.23], [4.25, 7.5, 30.95], [5.69, 9.62, 29.04], [6.42, 6.13, 37.94], [5.37, 4.03, 35.59], [6.42, 6.13, 33.23], [5.16, 4.3, 30.85], [6.26, 6.37, 28.64], [3.28, 5.08, 37.94], [2.23, 2.98, 35.59], [3.28, 5.08, 33.23], [1.97, 3.33, 30.85], [3.2, 5.13, 28.36]], "largest_force_eV_per_A": 0.068}, "notes_on_the_results": {"known_limit": "Against measurements of liquid metals on crystals with a gap, this method's works of separation did worse than predicting no change. They are those of ideal, clean faces, and can be many times the measured ones, above all on diamond, SiC and nitrides. ", "warnings": ["Bi₄Ge₃O₁₂'s bare levels, and so the dipole, are those of its partly filled plane, and may be far from a real surface's. So may the line-up, where the crystals hardly bond.", "The joined cell has rearranged, moving an atom of In in In by 2.2 Å, and another search could end elsewhere.", "Alone, the slab of Bi₄Ge₃O₁₂ has rearranged, moving an atom of O by 1.4 Å. Its bare levels are that slab's, and the work is measured against it.", "The calculated cell of In differs in shape from its measured one by over 5%, so the fit and the strains may not be the real crystal's.", "In the joined cell, through much of the slab of In, some distances between neighbours have changed by about 0.6 Å beyond any strain, so it may no longer have the structure that is named."]}, "run_times": ["structure search with the learned potential PET-MAD and D3 (183 atoms): 878 s on 16 vCPUs (AMD EPYC).", "r²SCAN+rVV10 potentials and edges of a bulk crystal in our DFT code (38 atoms): 28 s on 16 vCPUs (AMD EPYC).", "HSE06 band edges of a bulk crystal in our DFT code (38 atoms): 45 s on 60 vCPUs (AMD EPYC).", "r²SCAN+rVV10 relaxation of a slab in our DFT code, 3 runs (50 to 183 atoms): 33 to 778 s each on 16 vCPUs (AMD EPYC).", "r²SCAN+rVV10 single point of a slab in our DFT code (183 atoms): 278 s on 60 vCPUs (AMD EPYC).", "r²SCAN+rVV10 single point of a slab in our DFT code, 2 runs (50 to 133 atoms): 66 to 342 s each on 16 vCPUs (AMD EPYC)."]}